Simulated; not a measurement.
{"formula": "Ni2In", "space_group": "P6_3/mmc", "property": "surface energy and work function", "of": {"face": "(1 0 -1 0)", "terminations": ["half a plane of NiIn, with 2 Ni at 1.23 Å beneath it as cut", "half a plane of NiIn, with NiIn at 1.23 Å beneath it as cut"]}, "method": {"name": "r²SCAN on a slab", "program": "dft"}, "notes": ["The cut leaves half of one plane on each side, and a face that ends in a whole plane can have very different values.", "The cut breaks 36.2 Ni–In (2.46 to 2.78 Å) and 22.6 Ni–Ni (2.78 Å) bonds per nm², for the two new faces together.", "The slab's two sides differ, so its energy and stress are their means, and any pair of numbers is in the order of the terminations.", "The slab is bare and stoichiometric. A learned potential (PET-OMat) chose its cut and starting positions, from which r²SCAN relaxed it, with its middle held.", "The remaining notes are on the crystal's structure and ground state.", "A real form can lie above another if it is made at high pressure or temperature. DFT can also misrank two forms, as r²SCAN puts rutile above anatase, and hcp Co above bcc."], "caution": "Some of these results are doubtful; see the notes after them.", "values": {"mean_surface_energy_J_per_m2": null, "work_function_eV": null}, "structure": {"cell": {"a": 4.263, "c": 5.187}, "sites": [["Ni", "2a", 0, 0, 0], ["Ni", "2c", "1/3", "2/3", 0.25], ["In", "2d", "1/3", "2/3", 0.75]], "relaxed_in": "r²SCAN", "starting_structure": "a measured one from the Crystallography Open Database", "slab": {"atoms": 48, "thickness_A": 14.8, "surface_cell": {"a": 5.19, "b": 8.53, "gamma": 90.0}}}, "ground_state": {"method": "r²SCAN", "program": "dft", "energy_above_hull_meV_per_atom": 138, "magnetic_order": "none"}, "notes_on_the_results": {"notes": ["More than 3.5 Å below the face, neighbouring atoms move 1.0 Å against each other as the slab relaxes, so it may no longer be a piece of this crystal. So its figures are unreliable, and none is given as a value.", "The remaining notes are on the crystal's structure and ground state.", "Another structure of this formula, one from OQMD in space group Cm, lies 65 meV per atom below the crystal."], "on_the_method": {"known_error": "None applies, since it gives no value."}}, "run_times": {"this_property": ["The learned potential PET-OMat, screening and relaxations of candidate slabs, 3 runs (at most 112 atoms): from 83 s (1 face) to 5.1 min (13 faces) on 16 vCPUs, summing to 8.0 min.", "r²SCAN relaxation in a fixed cell, 3 runs (cell with vacuum): from 2.1 min (30 atoms, 35 k-points, 5 steps) to 9.8 min (48 atoms, 35 k-points, 4 steps) on 16 vCPUs (AMD EPYC), summing to 16 min.", "r²SCAN single point, 5 runs: from 29 s (12 atoms, 1,386 k-points) to 5.2 min (48 atoms, 77 k-points, cell with vacuum) on 16 vCPUs (AMD EPYC), summing to 8.7 min.", "r²SCAN single point (6 atoms, 2,728 k-points): 75 s on 4 vCPUs (AMD EPYC).", "Together these used 8.7 vCPU-hours.", "These runs were for 3 cuts of its faces together."]}}